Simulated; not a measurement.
{"formula": "C12H19O4P", "space_group": "P2_1", "property": "electric field gradients and quadrupole couplings", "method": {"name": "r²SCAN+rVV10", "program": "dft", "known_error": "In our tests on 74 crystals, 83 quadrupole couplings of various elements lay typically 10% from the measured ones, and within 25% four times in five, though small ones can be far off."}, "notes": ["The gradients are for atoms at rest. Vzz is the tensor's principal value of largest size. A coupling is the size of eQVzz/h, for the isotope's tabulated quadrupole moment Q (Stone, IAEA, INDC(NDS)-0833, 2021). A site's number counts its element's sites in the structure's order.", "Our tests had no ²H. Where water or a CH₃, NH₃ or NH₄ group turns, a measured coupling is an average, and can be far smaller.", "The remaining notes are on the crystal's structure and ground state.", "In a crystal of molecules, the gap in r²SCAN+rVV10 was typically 35 to 45% narrower than by G₀W₀ in our tests."], "caution": "Some of these results are doubtful; see the notes after them.", "values": {"sites": {"C1": {"Vzz_1e21_V_per_m2": 0.53, "asymmetry": 0.36}, "C2": {"Vzz_1e21_V_per_m2": -1.01, "asymmetry": 0.59}, "C3": {"Vzz_1e21_V_per_m2": 2.71, "asymmetry": 0.11}, "C4": {"Vzz_1e21_V_per_m2": 2.69, "asymmetry": 0.28}, "C5": {"Vzz_1e21_V_per_m2": 0.66, "asymmetry": 0.1}, "C6": {"Vzz_1e21_V_per_m2": 2.87, "asymmetry": 0.17}, "C7": {"Vzz_1e21_V_per_m2": 4.09, "asymmetry": 0.8}, "C8": {"Vzz_1e21_V_per_m2": 2.46, "asymmetry": 0.22}, "C9": {"Vzz_1e21_V_per_m2": 2.63, "asymmetry": 0.24}, "C10": {"Vzz_1e21_V_per_m2": 0.72, "asymmetry": 0.38}, "C11": {"Vzz_1e21_V_per_m2": -0.79, "asymmetry": 0.89}, "C12": {"Vzz_1e21_V_per_m2": 0.6, "asymmetry": 0.17}, "H1": {"Vzz_1e21_V_per_m2": 2.87, "asymmetry": 0.07, "isotope": "2H", "quadrupole_coupling_size_MHz": 0.199, "highest_NQR_line_MHz": 0.153}, "H2": {"Vzz_1e21_V_per_m2": 2.82, "asymmetry": 0.03, "isotope": "2H", "quadrupole_coupling_size_MHz": 0.195, "highest_NQR_line_MHz": 0.148}, "H3": {"Vzz_1e21_V_per_m2": 2.84, "asymmetry": 0.03, "isotope": "2H", "quadrupole_coupling_size_MHz": 0.196, "highest_NQR_line_MHz": 0.148}, "H4": {"Vzz_1e21_V_per_m2": 2.74, "asymmetry": 0.03, "isotope": "2H", "quadrupole_coupling_size_MHz": 0.19, "highest_NQR_line_MHz": 0.144}, "H5": {"Vzz_1e21_V_per_m2": 2.79, "asymmetry": 0.03, "isotope": "2H", "quadrupole_coupling_size_MHz": 0.193, "highest_NQR_line_MHz": 0.146}, "H6": {"Vzz_1e21_V_per_m2": 2.81, "asymmetry": 0.02, "isotope": "2H", "quadrupole_coupling_size_MHz": 0.194, "highest_NQR_line_MHz": 0.147}, "H7": {"Vzz_1e21_V_per_m2": 2.88, "asymmetry": 0.06, "isotope": "2H", "quadrupole_coupling_size_MHz": 0.199, "highest_NQR_line_MHz": 0.152}, "H8": {"Vzz_1e21_V_per_m2": 2.81, "asymmetry": 0.03, "isotope": "2H", "quadrupole_coupling_size_MHz": 0.194, "highest_NQR_line_MHz": 0.147}, "H9": {"Vzz_1e21_V_per_m2": 2.79, "asymmetry": 0.03, "isotope": "2H", "quadrupole_coupling_size_MHz": 0.193, "highest_NQR_line_MHz": 0.146}, "H10": {"Vzz_1e21_V_per_m2": 2.81, "asymmetry": 0.03, "isotope": "2H", "quadrupole_coupling_size_MHz": 0.194, "highest_NQR_line_MHz": 0.147}, "H11": {"Vzz_1e21_V_per_m2": 2.88, "asymmetry": 0.07, "isotope": "2H", "quadrupole_coupling_size_MHz": 0.199, "highest_NQR_line_MHz": 0.153}, "H12": {"Vzz_1e21_V_per_m2": 2.8, "asymmetry": 0.03, "isotope": "2H", "quadrupole_coupling_size_MHz": 0.194, "highest_NQR_line_MHz": 0.147}, "H13": {"Vzz_1e21_V_per_m2": 2.43, "asymmetry": 0.14, "isotope": "2H", "quadrupole_coupling_size_MHz": 0.168, "highest_NQR_line_MHz": 0.132}, "H14": {"Vzz_1e21_V_per_m2": 2.8, "asymmetry": 0.02, "isotope": "2H", "quadrupole_coupling_size_MHz": 0.193, "highest_NQR_line_MHz": 0.146}, "H15": {"Vzz_1e21_V_per_m2": 2.62, "asymmetry": 0.12, "isotope": "2H", "quadrupole_coupling_size_MHz": 0.181, "highest_NQR_line_MHz": 0.141}, "H16": {"Vzz_1e21_V_per_m2": 2.82, "asymmetry": 0.03, "isotope": "2H", "quadrupole_coupling_size_MHz": 0.195, "highest_NQR_line_MHz": 0.147}, "H17": {"Vzz_1e21_V_per_m2": 2.81, "asymmetry": 0.03, "isotope": "2H", "quadrupole_coupling_size_MHz": 0.194, "highest_NQR_line_MHz": 0.147}, "H18": {"Vzz_1e21_V_per_m2": 2.8, "asymmetry": 0.02, "isotope": "2H", "quadrupole_coupling_size_MHz": 0.194, "highest_NQR_line_MHz": 0.146}, "H19": {"Vzz_1e21_V_per_m2": 2.81, "asymmetry": 0.03, "isotope": "2H", "quadrupole_coupling_size_MHz": 0.194, "highest_NQR_line_MHz": 0.147}, "P": {"Vzz_1e21_V_per_m2": 2.14, "asymmetry": 0.74}, "O1": {"Vzz_1e21_V_per_m2": 15.4, "asymmetry": 0.75, "Vzz_axis": "at 24° to its shortest bond (to C)", "isotope": "17O", "quadrupole_coupling_size_MHz": 9.53, "highest_NQR_line_MHz": 2.63}, "O2": {"Vzz_1e21_V_per_m2": 11.9, "asymmetry": 0.62, "Vzz_axis": "at 34° to the line to its nearest atom, an H", "isotope": "17O", "quadrupole_coupling_size_MHz": 7.37, "highest_NQR_line_MHz": 2.08}, "O3": {"Vzz_1e21_V_per_m2": 11.6, "asymmetry": 0.84, "Vzz_axis": "at 36° to the line to its nearest atom, an H", "isotope": "17O", "quadrupole_coupling_size_MHz": 7.18, "highest_NQR_line_MHz": 1.95}, "O4": {"Vzz_1e21_V_per_m2": 8.37, "asymmetry": 0.41, "Vzz_axis": "towards a neighbouring P", "isotope": "17O", "quadrupole_coupling_size_MHz": 5.18, "highest_NQR_line_MHz": 1.51}}}, "structure": {"cell": {"a": 9.753, "b": 6.434, "c": 10.409, "beta": 99.71}, "sites": [["C", "2a", 0.0391, 0, 0.1771], ["C", "2a", 0.0166, 0.2782, 0.8399], ["C", "2a", 0.0666, 0.2836, 0.6089], ["C", "2a", 0.1017, 0.2159, 0.7374], ["C", "2a", 0.1026, 0.6235, 0.1589], ["C", "2a", 0.1432, 0.2232, 0.5144], ["C", "2a", 0.2154, 0.0817, 0.7654], ["C", "2a", 0.253, 0.0851, 0.5455], ["C", "2a", 0.2905, 0.0079, 0.6719], ["C", "2a", 0.3444, 0.6362, 0.6407], ["C", "2a", 0.4011, 0.842, 0.7011], ["C", "2a", 0.4635, 0.4023, 0.3446], ["H", "2a", 0.0202, 0.8887, 0.4174], ["H", "2a", 0.1199, 0.0149, 0.263], ["H", "2a", 0.086, 0.0429, 0.0929], ["H", "2a", 0.0839, 0.2708, 0.9346], ["H", "2a", 0.0437, 0.6112, 0.8144], ["H", "2a", 0.0641, 0.4647, 0.1419], ["H", "2a", 0.1159, 0.2834, 0.4161], ["H", "2a", 0.1615, 0.6634, 0.0819], ["H", "2a", 0.1736, 0.6267, 0.2522], ["H", "2a", 0.2517, 0.5882, 0.6787], ["H", "2a", 0.3104, 0.0338, 0.4706], ["H", "2a", 0.3158, 0.6495, 0.5348], ["H", "2a", 0.3872, 0.4446, 0.0429], ["H", "2a", 0.3821, 0.2894, 0.3093], ["H", "2a", 0.4254, 0.8347, 0.1035], ["H", "2a", 0.4277, 0.5556, 0.3083], ["H", "2a", 0.423, 0.8188, 0.8062], ["H", "2a", 0.4222, 0.5133, 0.6622], ["H", "2a", 0.4762, 0.405, 0.4508], ["P", "2a", 0.372, 0.113, 0.9938], ["O", "2a", 0.251, 0.0081, 0.8949], ["O", "2a", 0.3174, 0.3271, 0.0291], ["O", "2a", 0.3823, 0.9735, 0.1164], ["O", "2a", 0.4936, 0.628, 0.0586]], "relaxed_in": "r²SCAN+rVV10", "starting_structure": "a measured one from the Crystallography Open Database"}, "ground_state": {"method": "r²SCAN+rVV10", "program": "dft", "energy_above_hull_meV_per_atom": 85, "magnetic_order": "none"}, "notes_on_the_results": {"notes": ["By Löwdin's projections, O1's p orbital along the axis of Vzz holds 1.36 electrons, and the two across it 1.77 each on average; O2's p orbital along the axis of Vzz holds 1.46 electrons, and the two across it 1.80 each on average; O3's p orbital along the axis of Vzz holds 1.46 electrons, and the two across it 1.80 each on average. These counts move charge from anions to cations, so they compare only between sites with like neighbours, and to about 0.03 electron. In our tests such counts followed large changes of a gradient, but not always those of about 10%.", "Where the asymmetry is near 1, Vzz's sign and axis say little.", "The remaining notes are on the crystal's structure and ground state.", "The crystal's relaxation moved far from the starting structure.", "Its volume ends 9% smaller and its cell's c ends 7% shorter than in the measured structure from which it began. The calculation leaves out thermal and zero-point expansion."]}, "run_times": {"this_property": ["r²SCAN+rVV10 single point with electric field gradients (72 atoms, 60 k-points): 33 s on 16 vCPUs (Intel Xeon).", "r²SCAN+rVV10 single point (72 atoms, 60 k-points): 75 s on 16 vCPUs (Intel Xeon).", "Together these used 29 vCPU-minutes."]}}